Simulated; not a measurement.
{"material": "amorphous Ta₀.₉Pr₀.₁O₂.₄ on GaN", "family": "amorphous insulators on GaN and silicon carbide", "design": {"channel": "GaN", "host": "Ta", "guest": "Pr", "share": 0.1, "nitrogen": 0}, "what": "one periodic stack of amorphous Ta₀.₉Pr₀.₁O₂.₄ and GaN(0001), with two interfaces", "formula": "Ga120Pr3Ta27H18N120O81", "method": "Quenched from the melt with the learned potential PET-MAD, and partly relaxed in r²SCAN (our DFT code) with the channel's inner planes held. The barriers use this stack's line-up, HSE06 edges for the channel, and dielectric-dependent PBE0 edges for the vibrating glass. The channel is two mirrored halves, whose backs are capped with hydrogen and face each other across a gap.", "check_against_measurements": {"summary": "Barriers for holes were compared with 18 photoemission values from three groups, mostly of simple oxides on GaN. A change of insulator within one group's values was 0.63 eV off, against 1.03 eV for predicting no change, but among the metal oxides alone it was hardly better than predicting no change. Barriers for electrons failed the same check (1.6 eV off, no better than no change), and oxynitrides, the interface's own dipole and the other properties are unchecked.", "properties": {"barrier for holes": {"bar": "missed, with an error in a change of 0.63 eV, where 0.5 was allowed and predicting no change gives 1.03", "least_change_taken_as_resolved": "0.65 eV"}}, "failed": {"barrier for electrons": "an error in a change of 1.63 eV, against a bar of 0.50 and 1.60 for predicting no change"}}, "known_limit": "Against 12 measured cases on GaN and SiC, ten of this method's conduction edges were within about 0.8 eV, as often high as low. MgO's was about 3 eV too low, and that of an oxide of Al and Ti 1.5 eV too high. So a change in the barrier for electrons between insulators was no better than predicting none. Where our DFT code holds a lanthanide's 4f shell in the core, it uses pslibrary's PAW files with an added f projector. That projector was set by agreement with VASP, so a repeat in VASP isn't wholly independent.", "caveats": ["The learned potential treated Pr as La. DFT has Pr with its 4f shell in the core, so the edges leave out any 4f levels.", "By our own rule, a cell is partly crystallised if its cations' strongest Bragg peak is over half a perfect crystal's. Glassy ones have 0.15 to 0.4 of it, and some lie between.", "The hybrid's gaps of these glasses can miss those of real films by about 2 eV either way. Silica's is 9.9 eV against a measured 8.9 (Afanas'ev and Stesmans, 2000), and MgO's barriers on GaN are 2.3 eV for holes and 0.1 for electrons, against a measured 1.2 and 2.8 (Supardan and colleagues, 2019)."], "against_photoemission": "This very pair wasn't compared. In the check's Ta₂O₅ on GaN, the insulator's conduction edge over the channel's valence edge is 0.78 eV above one group's measured value, and the barrier for holes is 0.44 eV above one group's measured value. This design may miss by another amount.", "quench_ps": 13.8, "partly_crystallised": false, "strongest_bragg_peak_of_the_cations": 0.327, "barriers_ev": {"electrons": 1.052, "holes": 1.373}, "r2scan_gap_at_one_k_point_ev": 2.381, "largest_force_left_ev_angstrom": 0.199, "structure_from_learned_potential": {"lattice_angstrom": [[9.567, 5.524, 0.0], [-9.567, 5.524, 0.0], [0.0, 0.0, 46.556]], "sites_fractional": [["Ga", 0.9999, 0.5024, 0.6004], ["Ga", 0.1691, 0.837, 0.6014], ["Ga", 0.9991, 0.0019, 0.6033], ["Ga", 0.1654, 0.3353, 0.6019], ["Ga", 0.3349, 0.6721, 0.6018], ["Ga", 0.3334, 0.1711, 0.6035], ["Ga", 0.4965, 0.4992, 0.6016], ["Ga", 0.6671, 0.8336, 0.6018], ["Ga", 0.5004, 0.0037, 0.6028], ["Ga", 0.6641, 0.3327, 0.602], ["Ga", 0.8341, 0.6694, 0.6017], ["Ga", 0.8355, 0.1683, 0.6015], ["N", 0.1678, 0.67, 0.5878], ["N", 0.3342, 0.005, 0.589], ["N", 0.1661, 0.1671, 0.5892], ["N", 0.3308, 0.5037, 0.5885], ["N", 0.5035, 0.8387, 0.5887], ["N", 0.4984, 0.3335, 0.5881], ["N", 0.6652, 0.6649, 0.5887], ["N", 0.8334, 0.9998, 0.5882], ["N", 0.6678, 0.1672, 0.5889], ["N", 0.8299, 0.5002, 0.5887], ["N", 0.0017, 0.8371, 0.5886], ["N", 0.0009, 0.3369, 0.588], ["Ga", 0.1672, 0.6673, 0.5464], ["Ga", 0.3337, 0.0011, 0.547], ["Ga", 0.1667, 0.1662, 0.5472], ["Ga", 0.3328, 0.5005, 0.5468], ["Ga", 0.5008, 0.8344, 0.5469], ["Ga", 0.4995, 0.3329, 0.5467], ["Ga", 0.6663, 0.6662, 0.5468], ["Ga", 0.8336, 0.9998, 0.5468], ["Ga", 0.6668, 0.1664, 0.547], ["Ga", 0.8323, 0.4998, 0.5467], ["Ga", 0.0005, 0.8344, 0.5469], ["Ga", 0.0004, 0.3337, 0.5465], ["N", 0.0, 0.5, 0.5331], ["N", 0.1667, 0.8333, 0.5331], ["N", 0.0, 0.0, 0.5331], ["N", 0.1667, 0.3333, 0.5331], ["N", 0.3333, 0.6667, 0.5331], ["N", 0.3333, 0.1667, 0.5331], ["N", 0.5, 0.5, 0.5331], ["N", 0.6667, 0.8333, 0.5331], ["N", 0.5, 0.0, 0.5331], ["N", 0.6667, 0.3333, 0.5331], ["N", 0.8333, 0.6667, 0.5331], ["N", 0.8333, 0.1667, 0.5331], ["Ga", 0.0, 0.5, 0.4911], ["Ga", 0.1667, 0.8333, 0.4911], ["Ga", 0.0, 0.0, 0.4911], ["Ga", 0.1667, 0.3333, 0.4911], ["Ga", 0.3333, 0.6667, 0.4911], ["Ga", 0.3333, 0.1667, 0.4911], ["Ga", 0.5, 0.5, 0.4911], ["Ga", 0.6667, 0.8333, 0.4911], ["Ga", 0.5, 0.0, 0.4911], ["Ga", 0.6667, 0.3333, 0.4911], ["Ga", 0.8333, 0.6667, 0.4911], ["Ga", 0.8333, 0.1667, 0.4911], ["N", 0.1667, 0.6667, 0.4773], ["N", 0.3333, 1.0, 0.4773], ["N", 0.1667, 0.1667, 0.4773], ["N", 0.3333, 0.5, 0.4773], ["N", 0.5, 0.8333, 0.4773], ["N", 0.5, 0.3333, 0.4773], ["N", 0.6667, 0.6667, 0.4773], ["N", 0.8333, 1.0, 0.4773], ["N", 0.6667, 0.1667, 0.4773], ["N", 0.8333, 0.5, 0.4773], ["N", 0.0, 0.8333, 0.4773], ["N", 1.0, 0.3333, 0.4773], ["Ga", 0.1667, 0.6667, 0.4353], ["Ga", 0.3333, 1.0, 0.4353], ["Ga", 0.1667, 0.1667, 0.4353], ["Ga", 0.3333, 0.5, 0.4353], ["Ga", 0.5, 0.8333, 0.4353], ["Ga", 0.5, 0.3333, 0.4353], ["Ga", 0.6667, 0.6667, 0.4353], ["Ga", 0.8333, 1.0, 0.4353], ["Ga", 0.6667, 0.1667, 0.4353], ["Ga", 0.8333, 0.5, 0.4353], ["Ga", 0.0, 0.8333, 0.4353], ["Ga", 1.0, 0.3333, 0.4353], ["N", 0.0, 0.5, 0.4216], ["N", 0.1667, 0.8333, 0.4216], ["N", 0.0, 0.0, 0.4216], ["N", 0.1667, 0.3333, 0.4216], ["N", 0.3333, 0.6667, 0.4216], ["N", 0.3333, 0.1667, 0.4216], ["N", 0.5, 0.5, 0.4216], ["N", 0.6667, 0.8333, 0.4216], ["N", 0.5, 0.0, 0.4216], ["N", 0.6667, 0.3333, 0.4216], ["N", 0.8333, 0.6667, 0.4216], ["N", 0.8333, 0.1667, 0.4216], ["Ga", 0.0, 0.5, 0.3795], ["Ga", 0.1667, 0.8333, 0.3795], ["Ga", 0.0, 0.0, 0.3795], ["Ga", 0.1667, 0.3333, 0.3795], ["Ga", 0.3333, 0.6667, 0.3795], ["Ga", 0.3333, 0.1667, 0.3795], ["Ga", 0.5, 0.5, 0.3795], ["Ga", 0.6667, 0.8333, 0.3795], ["Ga", 0.5, 0.0, 0.3795], ["Ga", 0.6667, 0.3333, 0.3795], ["Ga", 0.8333, 0.6667, 0.3795], ["Ga", 0.8333, 0.1667, 0.3795], ["N", 0.1667, 0.6667, 0.3658], ["N", 0.3333, 1.0, 0.3658], ["N", 0.1667, 0.1667, 0.3658], ["N", 0.3333, 0.5, 0.3658], ["N", 0.5, 0.8333, 0.3658], ["N", 0.5, 0.3333, 0.3658], ["N", 0.6667, 0.6667, 0.3658], ["N", 0.8333, 1.0, 0.3658], ["N", 0.6667, 0.1667, 0.3658], ["N", 0.8333, 0.5, 0.3658], ["N", 0.0, 0.8333, 0.3658], ["N", 1.0, 0.3333, 0.3658], ["H", 0.3333, 1.0, 0.3439], ["H", 0.1667, 0.1667, 0.3439], ["H", 0.3333, 0.5, 0.3439], ["H", 0.5, 0.8333, 0.3439], ["H", 0.6667, 0.6667, 0.3439], ["H", 0.6667, 0.1667, 0.3439], ["H", 0.8333, 0.5, 0.3439], ["H", 0.0, 0.8333, 0.3439], ["H", 1.0, 0.3333, 0.3439], ["Ga", 0.9943, 0.4959, 0.0006], ["Ga", 0.1646, 0.8308, 0.0003], ["Ga", 0.0049, 0.0012, 0.9997], ["Ga", 0.1638, 0.3305, 0.0018], ["Ga", 0.3248, 0.6577, 0.9997], ["Ga", 0.3361, 0.1675, 0.0006], ["Ga", 0.5032, 0.4996, 0.9995], ["Ga", 0.6618, 0.8306, 0.9989], ["Ga", 0.494, 0.9955, 0.0007], ["Ga", 0.6681, 0.3391, 0.0037], ["Ga", 0.8405, 0.6751, 0.9973], ["Ga", 0.8286, 0.1633, 0.0017], ["N", 0.163, 0.6619, 0.0135], ["N", 0.3305, 0.9984, 0.014], ["N", 0.1697, 0.168, 0.0142], ["N", 0.3352, 0.4983, 0.0133], ["N", 0.4947, 0.827, 0.0136], ["N", 0.5001, 0.3354, 0.0153], ["N", 0.6688, 0.6683, 0.0123], ["N", 0.8318, 0.9964, 0.0122], ["N", 0.6606, 0.1643, 0.0143], ["N", 0.8362, 0.5079, 0.0144], ["N", 0.0018, 0.8355, 0.0147], ["N", 0.9947, 0.3296, 0.0149], ["Ga", 0.1664, 0.6663, 0.0556], ["Ga", 0.3327, 0.9998, 0.0558], ["Ga", 0.1672, 0.1665, 0.0559], ["Ga", 0.3344, 0.5003, 0.0556], ["Ga", 0.4995, 0.8321, 0.0556], ["Ga", 0.4995, 0.3338, 0.0565], ["Ga", 0.6677, 0.6669, 0.0548], ["Ga", 0.8334, 0.9988, 0.0552], ["Ga", 0.6654, 0.1659, 0.0562], ["Ga", 0.8348, 0.5027, 0.056], ["Ga", 0.9999, 0.8331, 0.0557], ["Ga", 0.9993, 0.3332, 0.0563], ["N", 0.0, 0.5, 0.0695], ["N", 0.1667, 0.8333, 0.0695], ["N", 0.0, 0.0, 0.0695], ["N", 0.1667, 0.3333, 0.0695], ["N", 0.3333, 0.6667, 0.0695], ["N", 0.3333, 0.1667, 0.0695], ["N", 0.5, 0.5, 0.0695], ["N", 0.6667, 0.8333, 0.0695], ["N", 0.5, 0.0, 0.0695], ["N", 0.6667, 0.3333, 0.0695], ["N", 0.8333, 0.6667, 0.0695], ["N", 0.8333, 0.1667, 0.0695], ["Ga", 0.0, 0.5, 0.1116], ["Ga", 0.1667, 0.8333, 0.1116], ["Ga", 0.0, 0.0, 0.1116], ["Ga", 0.1667, 0.3333, 0.1116], ["Ga", 0.3333, 0.6667, 0.1116], ["Ga", 0.3333, 0.1667, 0.1116], ["Ga", 0.5, 0.5, 0.1116], ["Ga", 0.6667, 0.8333, 0.1116], ["Ga", 0.5, 0.0, 0.1116], ["Ga", 0.6667, 0.3333, 0.1116], ["Ga", 0.8333, 0.6667, 0.1116], ["Ga", 0.8333, 0.1667, 0.1116], ["N", 0.1667, 0.6667, 0.1253], ["N", 0.3333, 1.0, 0.1253], ["N", 0.1667, 0.1667, 0.1253], ["N", 0.3333, 0.5, 0.1253], ["N", 0.5, 0.8333, 0.1253], ["N", 0.5, 0.3333, 0.1253], ["N", 0.6667, 0.6667, 0.1253], ["N", 0.8333, 1.0, 0.1253], ["N", 0.6667, 0.1667, 0.1253], ["N", 0.8333, 0.5, 0.1253], ["N", 0.0, 0.8333, 0.1253], ["N", 1.0, 0.3333, 0.1253], ["Ga", 0.1667, 0.6667, 0.1674], ["Ga", 0.3333, 1.0, 0.1674], ["Ga", 0.1667, 0.1667, 0.1674], ["Ga", 0.3333, 0.5, 0.1674], ["Ga", 0.5, 0.8333, 0.1674], ["Ga", 0.5, 0.3333, 0.1674], ["Ga", 0.6667, 0.6667, 0.1674], ["Ga", 0.8333, 1.0, 0.1674], ["Ga", 0.6667, 0.1667, 0.1674], ["Ga", 0.8333, 0.5, 0.1674], ["Ga", 0.0, 0.8333, 0.1674], ["Ga", 1.0, 0.3333, 0.1674], ["N", 0.0, 0.5, 0.1811], ["N", 0.1667, 0.8333, 0.1811], ["N", 0.0, 0.0, 0.1811], ["N", 0.1667, 0.3333, 0.1811], ["N", 0.3333, 0.6667, 0.1811], ["N", 0.3333, 0.1667, 0.1811], ["N", 0.5, 0.5, 0.1811], ["N", 0.6667, 0.8333, 0.1811], ["N", 0.5, 0.0, 0.1811], ["N", 0.6667, 0.3333, 0.1811], ["N", 0.8333, 0.6667, 0.1811], ["N", 0.8333, 0.1667, 0.1811], ["Ga", 0.0, 0.5, 0.2231], ["Ga", 0.1667, 0.8333, 0.2231], ["Ga", 0.0, 0.0, 0.2231], ["Ga", 0.1667, 0.3333, 0.2231], ["Ga", 0.3333, 0.6667, 0.2231], ["Ga", 0.3333, 0.1667, 0.2231], ["Ga", 0.5, 0.5, 0.2231], ["Ga", 0.6667, 0.8333, 0.2231], ["Ga", 0.5, 0.0, 0.2231], ["Ga", 0.6667, 0.3333, 0.2231], ["Ga", 0.8333, 0.6667, 0.2231], ["Ga", 0.8333, 0.1667, 0.2231], ["N", 0.1667, 0.6667, 0.2369], ["N", 0.3333, 1.0, 0.2369], ["N", 0.1667, 0.1667, 0.2369], ["N", 0.3333, 0.5, 0.2369], ["N", 0.5, 0.8333, 0.2369], ["N", 0.5, 0.3333, 0.2369], ["N", 0.6667, 0.6667, 0.2369], ["N", 0.8333, 1.0, 0.2369], ["N", 0.6667, 0.1667, 0.2369], ["N", 0.8333, 0.5, 0.2369], ["N", 0.0, 0.8333, 0.2369], ["N", 1.0, 0.3333, 0.2369], ["H", 0.3333, 1.0, 0.2588], ["H", 0.1667, 0.1667, 0.2588], ["H", 0.3333, 0.5, 0.2588], ["H", 0.5, 0.8333, 0.2588], ["H", 0.6667, 0.6667, 0.2588], ["H", 0.6667, 0.1667, 0.2588], ["H", 0.8333, 0.5, 0.2588], ["H", 0.0, 0.8333, 0.2588], ["H", 1.0, 0.3333, 0.2588], ["O", 0.9996, 0.5338, 0.6391], ["O", 0.6212, 0.8132, 0.9582], ["Ta", 0.6957, 0.4551, 0.8691], ["O", 0.9391, 0.3328, 0.9156], ["Ta", 0.8205, 0.8345, 0.6666], ["O", 0.7107, 0.696, 0.6955], ["Ta", 0.68, 0.7858, 0.7736], ["O", 0.02, 0.7573, 0.9019], ["O", 0.3432, 0.5163, 0.6864], ["Pr", 0.7197, 0.7104, 0.9249], ["Ta", 0.5213, 0.3733, 0.7379], ["Ta", 0.8437, 0.663, 0.7181], ["O", 0.1301, 0.0735, 0.7989], ["O", 0.1586, 0.3085, 0.6413], ["O", 0.337, 0.9587, 0.8124], ["O", 0.4507, 0.8059, 0.6972], ["O", 0.3202, 0.6842, 0.811], ["Ta", 0.4941, 0.1833, 0.6668], ["O", 0.6428, 0.2221, 0.6951], ["O", 0.474, 0.6281, 0.9103], ["O", 0.1526, 0.8218, 0.9612], ["O", 0.5058, 0.4668, 0.8583], ["O", 0.4542, 0.3159, 0.6917], ["O", 0.5305, 0.4921, 0.9596], ["Ta", 0.2063, 0.4783, 0.8217], ["O", 0.9389, 0.2901, 0.6911], ["O", 0.1727, 0.7106, 0.6869], ["O", 0.5721, 0.441, 0.7751], ["O", 0.6307, 0.2995, 0.6407], ["O", 0.241, 0.5805, 0.7367], ["O", 0.1608, 0.6078, 0.9094], ["O", 0.9669, 0.7976, 0.6891], ["O", 0.3421, 0.1864, 0.6443], ["O", 0.9365, 0.9198, 0.9066], ["Pr", 0.4185, 0.0503, 0.8899], ["O", 0.4022, 0.317, 0.9078], ["O", 0.7727, 0.6988, 0.8713], ["Pr", 0.4922, 0.011, 0.7347], ["O", 0.8686, 0.7033, 0.6412], ["O", 0.4737, 0.0121, 0.6426], ["O", 0.4541, 0.5029, 0.7342], ["O", 0.71, 0.504, 0.8281], ["O", 0.9591, 0.461, 0.741], ["O", 0.094, 0.7159, 0.793], ["Ta", 0.9185, 0.3115, 0.772], ["O", 0.6861, 0.8167, 0.6408], ["O", 0.885, 0.5345, 0.6911], ["Ta", 0.9464, 0.8498, 0.8694], ["O", 0.549, 0.7871, 0.748], ["O", 0.4443, 0.2641, 0.8139], ["O", 0.4524, 0.4665, 0.6394], ["O", 0.203, 0.3846, 0.9087], ["O", 0.4613, 0.9436, 0.9622], ["O", 0.8849, 0.5032, 0.8758], ["O", 0.7866, 0.1554, 0.9624], ["O", 0.6687, 0.4855, 0.9098], ["O", 0.0963, 0.4786, 0.7853], ["Ta", 0.4586, 0.8023, 0.9409], ["O", 0.4837, 0.8845, 0.9062], ["O", 0.297, 0.6349, 0.9578], ["Ta", 0.8279, 0.3445, 0.7102], ["O", 0.8684, 0.7277, 0.9592], ["O", 0.8691, 0.174, 0.6396], ["Ta", 0.9852, 0.1654, 0.6681], ["O", 0.1567, 0.2175, 0.6884], ["Ta", 0.9792, 0.0971, 0.809], ["Ta", 0.5352, 0.4684, 0.8147], ["O", 0.2552, 0.0835, 0.8571], ["Ta", 0.0767, 0.9014, 0.9369], ["Ta", 0.7915, 0.2953, 0.9413], ["O", 0.7112, 0.4584, 0.7268], ["O", 0.9812, 0.0003, 0.6435], ["Ta", 0.4038, 0.6326, 0.7194], ["O", 0.2855, 0.498, 0.8587], ["O", 0.1017, 0.5696, 0.8422], ["Ta", 0.1279, 0.6574, 0.7574], ["O", 0.9357, 0.9782, 0.8427], ["O", 0.2894, 0.8249, 0.7502], ["O", 0.0511, 0.0196, 0.9617], ["O", 0.8057, 0.2716, 0.801], ["O", 0.5978, 0.2684, 0.8668], ["O", 0.2659, 0.8091, 0.8657], ["O", 0.9822, 0.1819, 0.772], ["Ta", 0.017, 0.6746, 0.6628], ["O", 0.7854, 0.7341, 0.7514], ["O", 0.1449, 0.3459, 0.9636], ["Ta", 0.3439, 0.8363, 0.6677], ["Ta", 0.5235, 0.3391, 0.9391], ["O", 0.6981, 0.3768, 0.9643], ["Ta", 0.3245, 0.3543, 0.6676], ["Ta", 0.2181, 0.7637, 0.8253], ["O", 0.2358, 0.0137, 0.9169], ["Ta", 0.1187, 0.448, 0.9353], ["O", 0.3827, 0.0097, 0.6904], ["O", 0.0078, 0.7107, 0.7388], ["O", 0.1749, 0.8309, 0.6416], ["O", 0.8567, 0.9961, 0.6884], ["O", 0.6138, 0.2194, 0.9225], ["O", 0.441, 0.1864, 0.7454], ["Ta", 0.2894, 0.0957, 0.8196], ["O", 0.3524, 0.7204, 0.64], ["O", 0.0599, 0.274, 0.8258], ["O", 0.3961, 0.1985, 0.9628], ["O", 0.0442, 0.7806, 0.8465], ["Ta", 0.3781, 0.4647, 0.8898], ["O", 0.5983, 0.6649, 0.8034], ["O", 0.9694, 0.4593, 0.9609], ["Ta", 0.0762, 0.6483, 0.8798], ["O", 0.7925, 0.9521, 0.7924], ["O", 0.3421, 0.4425, 0.807], ["O", 0.7652, 0.2131, 0.7417]]}, "structure_after_r2scan": {"lattice_angstrom": [[9.567, 5.524, 0.0], [-9.567, 5.524, 0.0], [0.0, 0.0, 46.556]], "sites_fractional": [["Ga", 0.0006, 0.5006, 0.6004], ["Ga", 0.1694, 0.8351, 0.6017], ["Ga", 1.0, 0.0002, 0.6034], ["Ga", 0.1664, 0.3338, 0.6023], ["Ga", 0.3358, 0.6703, 0.6019], ["Ga", 0.3343, 0.1692, 0.6038], ["Ga", 0.4974, 0.4977, 0.602], ["Ga", 0.6683, 0.8323, 0.6021], ["Ga", 0.5014, 0.0019, 0.603], ["Ga", 0.6649, 0.3309, 0.6024], ["Ga", 0.8347, 0.6676, 0.6017], ["Ga", 0.8368, 0.1669, 0.602], ["N", 0.1687, 0.6687, 0.588], ["N", 0.335, 0.0031, 0.5893], ["N", 0.1673, 0.1659, 0.5894], ["N", 0.3318, 0.5021, 0.5888], ["N", 0.5044, 0.8373, 0.5889], ["N", 0.4994, 0.3319, 0.5884], ["N", 0.6658, 0.6636, 0.5888], ["N", 0.8345, 0.9985, 0.5884], ["N", 0.6689, 0.1659, 0.5891], ["N", 0.8306, 0.4986, 0.5888], ["N", 0.0025, 0.8356, 0.5888], ["N", 0.002, 0.3353, 0.5882], ["Ga", 0.1673, 0.6672, 0.5465], ["Ga", 0.3337, 0.001, 0.5472], ["Ga", 0.1669, 0.1661, 0.5473], ["Ga", 0.3328, 0.5003, 0.5469], ["Ga", 0.501, 0.8344, 0.547], ["Ga", 0.4996, 0.3328, 0.5469], ["Ga", 0.6664, 0.666, 0.5469], ["Ga", 0.8337, 0.9997, 0.5469], ["Ga", 0.667, 0.1663, 0.5471], ["Ga", 0.8323, 0.4996, 0.5468], ["Ga", 0.0006, 0.8343, 0.5469], ["Ga", 0.0005, 0.3335, 0.5466], ["N", 0.0, 0.5, 0.5331], ["N", 0.1667, 0.8333, 0.5331], ["N", 0.0, 0.0, 0.5331], ["N", 0.1667, 0.3333, 0.5331], ["N", 0.3333, 0.6667, 0.5331], ["N", 0.3333, 0.1667, 0.5331], ["N", 0.5, 0.5, 0.5331], ["N", 0.6667, 0.8333, 0.5331], ["N", 0.5, 0.0, 0.5331], ["N", 0.6667, 0.3333, 0.5331], ["N", 0.8333, 0.6667, 0.5331], ["N", 0.8333, 0.1667, 0.5331], ["Ga", 0.0, 0.5, 0.4911], ["Ga", 0.1667, 0.8333, 0.4911], ["Ga", 0.0, 0.0, 0.4911], ["Ga", 0.1667, 0.3333, 0.4911], ["Ga", 0.3333, 0.6667, 0.4911], ["Ga", 0.3333, 0.1667, 0.4911], ["Ga", 0.5, 0.5, 0.4911], ["Ga", 0.6667, 0.8333, 0.4911], ["Ga", 0.5, 0.0, 0.4911], ["Ga", 0.6667, 0.3333, 0.4911], ["Ga", 0.8333, 0.6667, 0.4911], ["Ga", 0.8333, 0.1667, 0.4911], ["N", 0.1667, 0.6667, 0.4773], ["N", 0.3333, 1.0, 0.4773], ["N", 0.1667, 0.1667, 0.4773], ["N", 0.3333, 0.5, 0.4773], ["N", 0.5, 0.8333, 0.4773], ["N", 0.5, 0.3333, 0.4773], ["N", 0.6667, 0.6667, 0.4773], ["N", 0.8333, 1.0, 0.4773], ["N", 0.6667, 0.1667, 0.4773], ["N", 0.8333, 0.5, 0.4773], ["N", 0.0, 0.8333, 0.4773], ["N", 1.0, 0.3333, 0.4773], ["Ga", 0.1667, 0.6667, 0.4353], ["Ga", 0.3333, 1.0, 0.4353], ["Ga", 0.1667, 0.1667, 0.4353], ["Ga", 0.3333, 0.5, 0.4353], ["Ga", 0.5, 0.8333, 0.4353], ["Ga", 0.5, 0.3333, 0.4353], ["Ga", 0.6667, 0.6667, 0.4353], ["Ga", 0.8333, 1.0, 0.4353], ["Ga", 0.6667, 0.1667, 0.4353], ["Ga", 0.8333, 0.5, 0.4353], ["Ga", 0.0, 0.8333, 0.4353], ["Ga", 1.0, 0.3333, 0.4353], ["N", 0.0, 0.5, 0.4216], ["N", 0.1667, 0.8333, 0.4216], ["N", 0.0, 0.0, 0.4216], ["N", 0.1667, 0.3333, 0.4216], ["N", 0.3333, 0.6667, 0.4216], ["N", 0.3333, 0.1667, 0.4216], ["N", 0.5, 0.5, 0.4216], ["N", 0.6667, 0.8333, 0.4216], ["N", 0.5, 0.0, 0.4216], ["N", 0.6667, 0.3333, 0.4216], ["N", 0.8333, 0.6667, 0.4216], ["N", 0.8333, 0.1667, 0.4216], ["Ga", 0.0, 0.5, 0.3795], ["Ga", 0.1667, 0.8333, 0.3795], ["Ga", 0.0, 0.0, 0.3795], ["Ga", 0.1667, 0.3333, 0.3795], ["Ga", 0.3333, 0.6667, 0.3795], ["Ga", 0.3333, 0.1667, 0.3795], ["Ga", 0.5, 0.5, 0.3795], ["Ga", 0.6667, 0.8333, 0.3795], ["Ga", 0.5, 0.0, 0.3795], ["Ga", 0.6667, 0.3333, 0.3795], ["Ga", 0.8333, 0.6667, 0.3795], ["Ga", 0.8333, 0.1667, 0.3795], ["N", 0.1667, 0.6667, 0.3658], ["N", 0.3333, 1.0, 0.3658], ["N", 0.1667, 0.1667, 0.3658], ["N", 0.3333, 0.5, 0.3658], ["N", 0.5, 0.8333, 0.3658], ["N", 0.5, 0.3333, 0.3658], ["N", 0.6667, 0.6667, 0.3658], ["N", 0.8333, 1.0, 0.3658], ["N", 0.6667, 0.1667, 0.3658], ["N", 0.8333, 0.5, 0.3658], ["N", 0.0, 0.8333, 0.3658], ["N", 1.0, 0.3333, 0.3658], ["H", 0.3333, 1.0, 0.3439], ["H", 0.1667, 0.1667, 0.3439], ["H", 0.3333, 0.5, 0.3439], ["H", 0.5, 0.8333, 0.3439], ["H", 0.6667, 0.6667, 0.3439], ["H", 0.6667, 0.1667, 0.3439], ["H", 0.8333, 0.5, 0.3439], ["H", 0.0, 0.8333, 0.3439], ["H", 1.0, 0.3333, 0.3439], ["Ga", 0.9941, 0.496, 0.0003], ["Ga", 0.1645, 0.8308, 0.0003], ["Ga", 0.0057, 0.0014, 0.9998], ["Ga", 0.1642, 0.3313, 0.0016], ["Ga", 0.326, 0.6587, 0.9995], ["Ga", 0.3363, 0.1682, 0.0009], ["Ga", 0.5042, 0.4999, 0.9993], ["Ga", 0.6623, 0.8304, 0.9986], ["Ga", 0.494, 0.9947, 0.0007], ["Ga", 0.6683, 0.339, 0.0035], ["Ga", 0.8407, 0.6758, 0.9972], ["Ga", 0.8286, 0.1638, 0.0016], ["N", 0.1633, 0.6618, 0.0134], ["N", 0.3309, 0.9985, 0.014], ["N", 0.17, 0.169, 0.0143], ["N", 0.3358, 0.4988, 0.0132], ["N", 0.4959, 0.8269, 0.0138], ["N", 0.5011, 0.3362, 0.0154], ["N", 0.6694, 0.6688, 0.0124], ["N", 0.8323, 0.9969, 0.0121], ["N", 0.6608, 0.1645, 0.0143], ["N", 0.8364, 0.5081, 0.0143], ["N", 0.0022, 0.8358, 0.0147], ["N", 0.9949, 0.3299, 0.0148], ["Ga", 0.1663, 0.6662, 0.0555], ["Ga", 0.3327, 0.9997, 0.0557], ["Ga", 0.1672, 0.1668, 0.0559], ["Ga", 0.3345, 0.5003, 0.0554], ["Ga", 0.4996, 0.832, 0.0556], ["Ga", 0.4997, 0.3341, 0.0565], ["Ga", 0.6678, 0.667, 0.0547], ["Ga", 0.8332, 0.9988, 0.0551], ["Ga", 0.6653, 0.166, 0.0561], ["Ga", 0.8348, 0.5029, 0.0558], ["Ga", 0.9998, 0.8331, 0.0557], ["Ga", 0.9993, 0.3333, 0.0562], ["N", 0.0, 0.5, 0.0695], ["N", 0.1667, 0.8333, 0.0695], ["N", 0.0, 0.0, 0.0695], ["N", 0.1667, 0.3333, 0.0695], ["N", 0.3333, 0.6667, 0.0695], ["N", 0.3333, 0.1667, 0.0695], ["N", 0.5, 0.5, 0.0695], ["N", 0.6667, 0.8333, 0.0695], ["N", 0.5, 0.0, 0.0695], ["N", 0.6667, 0.3333, 0.0695], ["N", 0.8333, 0.6667, 0.0695], ["N", 0.8333, 0.1667, 0.0695], ["Ga", 0.0, 0.5, 0.1116], ["Ga", 0.1667, 0.8333, 0.1116], ["Ga", 0.0, 0.0, 0.1116], ["Ga", 0.1667, 0.3333, 0.1116], ["Ga", 0.3333, 0.6667, 0.1116], ["Ga", 0.3333, 0.1667, 0.1116], ["Ga", 0.5, 0.5, 0.1116], ["Ga", 0.6667, 0.8333, 0.1116], ["Ga", 0.5, 0.0, 0.1116], ["Ga", 0.6667, 0.3333, 0.1116], ["Ga", 0.8333, 0.6667, 0.1116], ["Ga", 0.8333, 0.1667, 0.1116], ["N", 0.1667, 0.6667, 0.1253], ["N", 0.3333, 1.0, 0.1253], ["N", 0.1667, 0.1667, 0.1253], ["N", 0.3333, 0.5, 0.1253], ["N", 0.5, 0.8333, 0.1253], ["N", 0.5, 0.3333, 0.1253], ["N", 0.6667, 0.6667, 0.1253], ["N", 0.8333, 1.0, 0.1253], ["N", 0.6667, 0.1667, 0.1253], ["N", 0.8333, 0.5, 0.1253], ["N", 0.0, 0.8333, 0.1253], ["N", 1.0, 0.3333, 0.1253], ["Ga", 0.1667, 0.6667, 0.1674], ["Ga", 0.3333, 1.0, 0.1674], ["Ga", 0.1667, 0.1667, 0.1674], ["Ga", 0.3333, 0.5, 0.1674], ["Ga", 0.5, 0.8333, 0.1674], ["Ga", 0.5, 0.3333, 0.1674], ["Ga", 0.6667, 0.6667, 0.1674], ["Ga", 0.8333, 1.0, 0.1674], ["Ga", 0.6667, 0.1667, 0.1674], ["Ga", 0.8333, 0.5, 0.1674], ["Ga", 0.0, 0.8333, 0.1674], ["Ga", 1.0, 0.3333, 0.1674], ["N", 0.0, 0.5, 0.1811], ["N", 0.1667, 0.8333, 0.1811], ["N", 0.0, 0.0, 0.1811], ["N", 0.1667, 0.3333, 0.1811], ["N", 0.3333, 0.6667, 0.1811], ["N", 0.3333, 0.1667, 0.1811], ["N", 0.5, 0.5, 0.1811], ["N", 0.6667, 0.8333, 0.1811], ["N", 0.5, 0.0, 0.1811], ["N", 0.6667, 0.3333, 0.1811], ["N", 0.8333, 0.6667, 0.1811], ["N", 0.8333, 0.1667, 0.1811], ["Ga", 0.0, 0.5, 0.2231], ["Ga", 0.1667, 0.8333, 0.2231], ["Ga", 0.0, 0.0, 0.2231], ["Ga", 0.1667, 0.3333, 0.2231], ["Ga", 0.3333, 0.6667, 0.2231], ["Ga", 0.3333, 0.1667, 0.2231], ["Ga", 0.5, 0.5, 0.2231], ["Ga", 0.6667, 0.8333, 0.2231], ["Ga", 0.5, 0.0, 0.2231], ["Ga", 0.6667, 0.3333, 0.2231], ["Ga", 0.8333, 0.6667, 0.2231], ["Ga", 0.8333, 0.1667, 0.2231], ["N", 0.1667, 0.6667, 0.2369], ["N", 0.3333, 1.0, 0.2369], ["N", 0.1667, 0.1667, 0.2369], ["N", 0.3333, 0.5, 0.2369], ["N", 0.5, 0.8333, 0.2369], ["N", 0.5, 0.3333, 0.2369], ["N", 0.6667, 0.6667, 0.2369], ["N", 0.8333, 1.0, 0.2369], ["N", 0.6667, 0.1667, 0.2369], ["N", 0.8333, 0.5, 0.2369], ["N", 0.0, 0.8333, 0.2369], ["N", 1.0, 0.3333, 0.2369], ["H", 0.3333, 1.0, 0.2588], ["H", 0.1667, 0.1667, 0.2588], ["H", 0.3333, 0.5, 0.2588], ["H", 0.5, 0.8333, 0.2588], ["H", 0.6667, 0.6667, 0.2588], ["H", 0.6667, 0.1667, 0.2588], ["H", 0.8333, 0.5, 0.2588], ["H", 0.0, 0.8333, 0.2588], ["H", 1.0, 0.3333, 0.2588], ["O", 0.9983, 0.526, 0.6392], ["O", 0.6243, 0.8133, 0.9578], ["Ta", 0.6949, 0.4567, 0.8693], ["O", 0.9382, 0.3286, 0.9159], ["Ta", 0.8212, 0.8273, 0.6666], ["O", 0.7108, 0.6875, 0.695], ["Ta", 0.6841, 0.7792, 0.7727], ["O", 0.0323, 0.7711, 0.901], ["O", 0.3447, 0.508, 0.6875], ["Pr", 0.7258, 0.7143, 0.924], ["Ta", 0.5204, 0.3607, 0.7382], ["Ta", 0.8431, 0.6529, 0.7183], ["O", 0.1001, 0.0603, 0.7997], ["O", 0.1609, 0.3065, 0.6417], ["O", 0.3151, 0.9636, 0.8137], ["O", 0.446, 0.7971, 0.6978], ["O", 0.3118, 0.6902, 0.8095], ["Ta", 0.4958, 0.1769, 0.667], ["O", 0.6431, 0.2122, 0.6957], ["O", 0.4794, 0.6365, 0.9113], ["O", 0.1519, 0.8211, 0.9614], ["O", 0.5153, 0.4788, 0.8594], ["O", 0.4559, 0.3092, 0.6921], ["O", 0.5327, 0.4928, 0.9597], ["Ta", 0.2127, 0.485, 0.8224], ["O", 0.9357, 0.2766, 0.6922], ["O", 0.1709, 0.7004, 0.6869], ["O", 0.5562, 0.4122, 0.777], ["O", 0.6322, 0.2952, 0.6412], ["O", 0.2448, 0.57, 0.7388], ["O", 0.1578, 0.6103, 0.9103], ["O", 0.9671, 0.7887, 0.6894], ["O", 0.3437, 0.1809, 0.6447], ["O", 0.9408, 0.9241, 0.9072], ["Pr", 0.4171, 0.0478, 0.8884], ["O", 0.4017, 0.3217, 0.9078], ["O", 0.7839, 0.7065, 0.8721], ["Pr", 0.4931, 0.9991, 0.7337], ["O", 0.8688, 0.6973, 0.6412], ["O", 0.4754, 0.0066, 0.6429], ["O", 0.4615, 0.4982, 0.7352], ["O", 0.7053, 0.4901, 0.8279], ["O", 0.9647, 0.4483, 0.7409], ["O", 0.0806, 0.7053, 0.7926], ["Ta", 0.9268, 0.296, 0.7716], ["O", 0.6885, 0.8145, 0.641], ["O", 0.8817, 0.5222, 0.6911], ["Ta", 0.9561, 0.8633, 0.8692], ["O", 0.5488, 0.7808, 0.748], ["O", 0.4071, 0.2619, 0.8214], ["O", 0.4558, 0.4632, 0.6398], ["O", 0.207, 0.3923, 0.9082], ["O", 0.4617, 0.9379, 0.9628], ["O", 0.8843, 0.5053, 0.8773], ["O", 0.7837, 0.156, 0.9626], ["O", 0.6689, 0.487, 0.9103], ["O", 0.0853, 0.4692, 0.787], ["Ta", 0.4601, 0.8005, 0.9403], ["O", 0.482, 0.8903, 0.9064], ["O", 0.2989, 0.6358, 0.9581], ["Ta", 0.8291, 0.3367, 0.7108], ["O", 0.8698, 0.7292, 0.9592], ["O", 0.871, 0.1695, 0.64], ["Ta", 0.9875, 0.1577, 0.6681], ["O", 0.1586, 0.2116, 0.6886], ["Ta", 0.9565, 0.1042, 0.8117], ["Ta", 0.5313, 0.4638, 0.815], ["O", 0.1956, 0.0482, 0.8594], ["Ta", 0.0834, 0.9071, 0.9368], ["Ta", 0.788, 0.2936, 0.9408], ["O", 0.7128, 0.449, 0.7289], ["O", 0.9856, 0.9959, 0.6437], ["Ta", 0.4062, 0.625, 0.7206], ["O", 0.298, 0.5135, 0.8589], ["O", 0.103, 0.5705, 0.8429], ["Ta", 0.1283, 0.6489, 0.7582], ["O", 0.9172, 0.9854, 0.8441], ["O", 0.2884, 0.8166, 0.7516], ["O", 0.0555, 0.0219, 0.9621], ["O", 0.8419, 0.1998, 0.8056], ["O", 0.5965, 0.2691, 0.8678], ["O", 0.2635, 0.8131, 0.8651], ["O", 0.0128, 0.1965, 0.7684], ["Ta", 0.016, 0.6668, 0.6629], ["O", 0.7877, 0.7227, 0.7509], ["O", 0.1439, 0.3461, 0.9634], ["Ta", 0.342, 0.8283, 0.6679], ["Ta", 0.5209, 0.3377, 0.9389], ["O", 0.6971, 0.3761, 0.9642], ["Ta", 0.3268, 0.3496, 0.6678], ["Ta", 0.2076, 0.7663, 0.8246], ["O", 0.2482, 0.0216, 0.9188], ["Ta", 0.1164, 0.4471, 0.9351], ["O", 0.3825, 0.0015, 0.6905], ["O", 0.0076, 0.6953, 0.738], ["O", 0.1739, 0.8245, 0.642], ["O", 0.8586, 0.989, 0.6886], ["O", 0.6065, 0.2152, 0.923], ["O", 0.4421, 0.1739, 0.7446], ["Ta", 0.2513, 0.0882, 0.8223], ["O", 0.353, 0.7133, 0.6403], ["O", 0.0891, 0.2817, 0.8272], ["O", 0.395, 0.2013, 0.9634], ["O", 0.0339, 0.7716, 0.8457], ["Ta", 0.3841, 0.474, 0.8902], ["O", 0.6129, 0.6637, 0.8036], ["O", 0.9672, 0.458, 0.9608], ["Ta", 0.0761, 0.6497, 0.8798], ["O", 0.7978, 0.9505, 0.7882], ["O", 0.3539, 0.4645, 0.8059], ["O", 0.7622, 0.2072, 0.7442]]}, "definitions": "The barrier for holes is the channel's valence edge less the insulator's, and that for electrons is the insulator's conduction edge less the channel's. By our own rule, the glass's valence edge passes over one filled level for every 20 anions, which in oxides usually puts it 0.2 to 0.7 eV under the highest, and with nitrogen can put it further. Its conduction edge passes over up to as many empty levels that are spread over fewer than ten atoms.", "run_times": ["r²SCAN and HSE06 on the channel's crystal in our DFT code (4 atoms): 11 s on 16 vCPUs (Intel Xeon).", "melt, quench and vibrations of the glass with PET-MAD, 6 runs (102 atoms): 1,433 to 1,548 s each on 4 vCPUs (AMD EPYC).", "r²SCAN relaxation of the glass in our DFT code, 6 runs (102 atoms): 159 to 474 s each on 16 vCPUs (AMD EPYC, Intel Xeon).", "levels of the glass in our DFT code, once with HSE06 and twice with dielectric-dependent PBE0, 6 runs (102 atoms): 271 to 498 s each on 16 vCPUs (AMD EPYC).", "melt and quench of the insulator on the channel with PET-MAD, 10 runs (279 atoms): 609 to 1,985 s each on 16 vCPUs (AMD EPYC, Intel Xeon).", "r²SCAN relaxation of the stack in our DFT code, 10 runs (369 atoms): 540 to 1,091 s each on 16 vCPUs (AMD EPYC, Intel Xeon)."]}